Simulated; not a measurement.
{"property": "adsorption energy", "adsorbate": "SiMe3(NMe2)", "adsorbate_name": "(dimethylamino)trimethylsilane", "adsorbate_formula": "C5H15NSi", "surface": "bare rutile SnO₂(110)", "series": ["Adsorption of trimethylsilyl compounds, Me3SiX, on bare rutile SnO₂(110), changing the group X", "Adsorption of SiMe3(NMe2) on bare oxides, changing the oxide", "Adsorption of SiMe3(NMe2) on the bare (110) faces of rutile oxides, changing the metal", "Adsorption of SiMe3(NMe2) on rutile SnO₂(110), changing how the surface is ended"], "definition": "The energy of the slab with one adsorbate, less those of the relaxed clean slab and the free adsorbate, so that a negative one means binding. It has no zero-point, thermal or spin–orbit term.", "method": "Plane-wave PAW DFT, with a dipole correction and Gaussian smearing of 0.01 eV, extrapolated to none. r²SCAN+rVV10 relaxed the slabs at a cutoff of 570 eV with the Γ point. rev-vdW-DF2, RPBE-D3, HSE06-D3 and ωB97M-V are self-consistent single points on those structures, at 510 eV (570 for ωB97M-V). D3 is the dftd3 library's, with zero damping for RPBE and Becke–Johnson damping for HSE06. The free adsorbate is in a box, at Γ, relaxed from a conformer that the learned potential OrbMol chose. The DFT code's cutoffs are the middle of a smooth edge, and its single points have its search for lower electronic states. The slab's runs have no spin, and that with the adsorbate was tested for a magnetic state.", "slab": "The slab was cut from the bulk crystal, with 4 trilayers, of which the lowest 2 are held. Its back is bare and relaxed. Its cell has 96 O and 48 Sn, and one adsorbate on one side, which is 0.78 per nm².", "search": "The learned potential PET-MAD with D3 and another learned potential proposed poses from 240 starts and 48 further moves. DFT took a few steps in 12 trials, and went on to relax 3. The search was for the whole molecule, and didn't look for its reactions, whose products may lie much lower. Starts were put in contact, so a barrier may lie between the gas and a structure here.", "known_errors": "Against 25 measured energies of small molecules on bare MgO, TiO₂ and ZnO, r²SCAN+rVV10 passed our check. It missed them by 0.12 eV on average (20% of their mean), always binding too strongly, and changes between like cases by 0.08 eV (23%). The other methods' errors in the energies were 9% in rev-vdW-DF2, 17% in RPBE-D3, 24% in HSE06-D3 and 19% in ωB97M-V. None of those adsorbates had Si, so this case counts as unchecked. In 76 adsorptions of molecules on silicon and, less often, its oxide and nitride, mostly weak ones, the mean differences from our values corrected to CCSD(T) were 8% (0.05 eV) for r²SCAN+rVV10, 10% for rev-vdW-DF2, 12% for ωB97M-V, 15% for RPBE-D3 and 17% for HSE06-D3. In 70 random cases, two searches that were at least as thorough as this one differed by over 0.05 eV in five (by up to 1.2 eV, or about 50%), and in a sixth only one of them found a minimum with the molecule whole. So a lower structure is missed in a few per cent or more. In 25 cases, 1.3 to 2 times the area moved the energy by 0.02 eV on average (1%), and 0.19 at most. In 27 cases on nine crystalline faces, a slab half as thick again moved it by 0.01 eV on average (1%) and 0.08 at most, but on rutile TiO₂(110) the thickness moved it by up to 0.3 eV (12%).", "notes": ["Binding on this face changes with the number of layers. On the bare slab, split water is bound about 0.1 eV (6%) more weakly than with five or six."], "doubts": ["Some of these results are doubtful; see the notes after them."], "adsorption_energy_eV": {"r²SCAN+rVV10": -1.82, "rev-vdW-DF2": -1.44, "RPBE-D3": -1.25, "HSE06-D3": -1.83, "ωB97M-V": -1.95}, "agreement": "The 5 functionals agree on the sign. They span 0.70 eV, or 38% of r²SCAN+rVV10's value.", "lower_product_from_another_start": {"about": "So in r²SCAN+rVV10 the whole adsorbate is at best metastable. The barrier to this wasn't calculated and may be high, and other products may lie lower.", "mesh": "This state may have a partly filled band, so it and the clean slab also had single points with a Γ-centred 3×3 mesh. Those raise its energy in r²SCAN+rVV10 by 0.88 eV (25% of the first value), and give the values here. A rise from filling a band belongs to this coverage, and would be smaller for a more dilute adsorbate.", "binding": "Its Si is bonded to 1 O of the surface. It has rearranged. Within the adsorbate 1 Si–C bond opened and 1 C–N bond formed.", "energy_from_the_same_zero_eV": {"r²SCAN+rVV10": -2.63, "rev-vdW-DF2": -3.04, "RPBE-D3": -2.62, "HSE06-D3": null, "ωB97M-V": null}, "why_null": {"HSE06-D3": "It was run only on the first mesh, which is too coarse for this state.", "ωB97M-V": "This state may have a partly filled band, which a hybrid with full exchange at long range doesn't suit."}, "the_same_on_the_first_mesh_which_is_too_coarse_eV": {"r²SCAN+rVV10": -3.51, "rev-vdW-DF2": -3.92, "RPBE-D3": -3.5, "HSE06-D3": -3.41, "ωB97M-V": null}}, "log10_of_the_desorption_rate_per_s": {"about": "Only an estimate, which takes the binding energy for the barrier. Its prefactor of 1e16 per second is assumed, and could be off by two or three powers of ten. Each 0.1 eV of error in the energy is about another, and r²SCAN+rVV10 mostly binds too strongly, so the true rate is probably higher, and may lie outside the range. A reaction may come first.", "150 °C": {"r²SCAN+rVV10": -6, "range_over_the_functionals": [-7, 1]}, "300 °C": {"r²SCAN+rVV10": 0, "range_over_the_functionals": [-1, 5]}}, "in_r²SCAN+rVV10": {"geometry": {"about": "A bond here is a distance within 0.4 Å of the sum of two covalent radii, or 0.3 Å with H.", "binding": "Its N is bonded to 1 Sn of the surface.", "bonds_to_the_surface": {"adsorbate N (which had bonds to 2 C and 1 Si) to surface Sn (which had bonds to 5 O)": {"ang": [2.47], "bond_index_ICOBI": [0.39]}}, "height_of_its_lowest_N_over_the_outermost_O_ang": 1.2, "its_most_changed_bonds_free_and_adsorbed_ang": {"Si–N": [[1.735, 1.857]], "C–N": [[1.449, 1.495], [1.449, 1.493]], "Si–C": [[1.869, 1.85], [1.877, 1.868], [1.869, 1.871]]}, "angles_free_and_adsorbed_deg": {"at its bonded N": [[111.6, 120.0, 120.1], [105.4, 106.9, 107.0]]}, "largest_move_in_the_slab_but_for_H_ang": {"Sn": 0.28}, "shortest_distance_to_its_periodic_images_ang": 6.5}, "parts_of_the_energy_eV": {"straining_the_slab": 0.56, "straining_the_adsorbate": 0.55, "between_its_periodic_images_without_the_slab": 0.0, "joining_the_two_in_those_shapes": -2.93}, "rVV10's_term_within_the_whole_eV": -0.66, "bader_charges_e": {"net_on_the_adsorbate's_atoms": 0.23, "at_its_closest_bonds_before_and_after": {"adsorbate N (which had bonds to 2 C and 1 Si)": [-1.51, -1.43], "surface Sn (which had bonds to 5 O)": [2.53, 2.51]}}, "dipole_of_the_free_adsorbate_debye": 0.21, "shift_of_the_vacuum_level_on_adsorption_eV": -1.34, "other_relaxed_structures_on_the_first_mesh": [{"binding": "Its H is near enough to the surface's Sn for a long or partial bond.", "closest_bonds": ["adsorbate H (which had bonds to 1 C) to surface Sn (which had bonds to 5 O), 2.10 Å"], "energy_from_the_same_zero_eV": -1.39}], "structure": {"about": "In Å, from the slab's nearest atom, with z along the outward normal.", "cell_ang": [[11.709, 0.0, 0.0], [4.018, 10.997, 0.0], [0.0, 0.0, 34.0]], "adsorbate": ["Si 0.47 -3.08 2.23", "C -0.57 -1.61 2.64", "H -0.71 -0.92 1.81", "H -1.55 -1.97 2.96", "H -0.13 -1.05 3.48", "C -0.54 -4.39 1.35", "H -1.16 -4.91 2.08", "H 0.07 -5.16 0.88", "H -1.26 -3.86 0.71", "C 1.06 -3.84 3.83", "H 1.57 -4.80 3.70", "H 0.16 -4.02 4.43", "H 1.70 -3.18 4.41", "C 2.32 -1.20 1.64", "N 1.96 -2.59 1.23", "C 3.09 -3.44 1.68", "H 1.56 -0.49 1.34", "H 3.28 -0.92 1.21", "H 2.44 -1.17 2.73", "H 2.90 -4.49 1.48", "H 3.27 -3.29 2.75", "H 4.00 -3.16 1.15"], "nearest_atoms_of_the_slab": ["O 0.00 0.00 0.00", "O 3.91 -5.61 0.00", "O 3.98 -2.84 -1.21", "Sn -0.69 -4.59 -1.49", "Sn 1.91 -2.71 -1.24", "O 1.33 -4.69 -1.22", "O -2.60 -1.85 0.04", "O -2.74 -4.48 -1.28", "O 1.22 -7.30 0.05", "O -0.14 -2.64 -1.27", "O 2.54 -0.75 -1.30", "O 6.46 -3.68 0.05", "O 2.61 1.83 0.05", "O -1.31 -6.53 -1.23", "Sn 1.31 0.94 -1.17", "Sn 5.16 -4.58 -1.16", "Sn 4.55 -0.91 -1.54", "Sn -1.33 -0.91 -1.18", "Sn 2.53 -6.42 -1.17", "Sn -3.94 -2.75 -1.12", "O 5.14 1.03 -1.23", "Sn -0.09 -8.24 -1.11"]}}, "orbital_levels_from_the_vacuum_eV": {"about": "A thin slab's edges differ from a thick crystal's, and may be those of either face. An empty level within 1.2 eV of the vacuum is left out.", "r²SCAN+rVV10": {"clean_slab_over_the_whole_zone": {"highest_filled": -7.83, "lowest_empty": -6.4}, "free_adsorbate": {"highest_filled": -4.97}, "with_the_adsorbate_on_the_mesh": {"highest_filled": -6.52, "lowest_empty": -5.02, "shares_of_those_on_the_adsorbate": [0.0, 0.01]}}, "HSE06": {"clean_slab_over_the_whole_zone": {"highest_filled": -8.64, "lowest_empty": -6.22}, "free_adsorbate": {"highest_filled": -5.67}, "with_the_adsorbate_on_the_mesh": {"highest_filled": -7.35, "lowest_empty": -4.85, "shares_of_those_on_the_adsorbate": [0.0, 0.01]}}}, "notes_on_the_results": {"doubts": ["In the product from another start the highest filled level lies on the slab, and in HSE06 is 1.8 eV above that of the clean one, when both are counted from the vacuum on the slab's far side. That is close to the clean one's gap on the relaxations' mesh (2.4 eV), given that a transfer of charge also shifts the bands. So electrons have probably gone into the slab's conduction band. That energy may then depend more than usual on the coverage and the functional, and a self-trapped state, which could be lower, wasn't searched for."]}, "runs_below": "They are those on the slab with its adsorbate, and any that ran out of memory. The references' had like inputs, and are left out with their warnings. The first steps were stopped after six on purpose, which the DFT code can call a failure.", "run_times": ["relaxations with a learned potential, and not DFT (166 atoms): 56 s on one shared H100.", "search for poses with the learned potential PET-MAD-S 1.6.0 and D3 (166 atoms): 2,590 s on 16 vCPUs (AMD EPYC).", "r²SCAN+rVV10 first steps from several poses in the DFT code, 4 runs (166 atoms): 342 to 857 s each on 8 vCPUs (AMD EPYC).", "r²SCAN+rVV10 relaxation, 3 runs (166 atoms): 85 to 593 s each on 8 vCPUs (AMD EPYC).", "run in the DFT code that needed more memory, 3 runs: 187 to 255 s each on 8 vCPUs (AMD EPYC).", "r²SCAN+rVV10 single point, 4 runs (166 atoms): 158 to 248 s each on 16 vCPUs (AMD EPYC).", "rev-vdW-DF2 and RPBE single points, 2 runs (166 atoms): 76 to 112 s each on 8 vCPUs (AMD EPYC).", "HSE06 single point (166 atoms): 17 s on one H200.", "ωB97M-V single point (166 atoms): 27 s on one H200.", "HSE06 single point (166 atoms): 22 s on one H100.", "ωB97M-V single point (166 atoms): 42 s on one H100.", "rev-vdW-DF2 single point (166 atoms): 127 s on 16 vCPUs (AMD EPYC).", "RPBE single point (166 atoms): 98 s on 16 vCPUs (AMD EPYC)."]}